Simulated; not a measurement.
{"formula": "NiSi2", "space_group": "Cmce", "property": "phonon spectrum", "method": {"name": "harmonic phonons by finite displacements in r²SCAN", "program": "The DFT code for the forces and phonopy 4.13 for the interpolation, with our own scripts for the force constants and sums", "known_error": "In our tests on crystals that r²SCAN makes metals without moments, the entropy at 298 K was typically 2% from the measured one and at worst 13% too low (13 crystals), the highest optical frequency at Γ, without any longitudinal shift, typically 4% and at worst 14% (14), and the zone's boundary wasn't tested."}, "notes": ["The force constants are from frozen waves at 6 distinct wavevectors, on a superlattice that is at least 10 Å across.", "The electrons are smeared by 0.15 eV, which weakens any anomaly that comes from the Fermi surface.", "The sums over the modes are given whether or not the crystal survives to each temperature, and leave out anharmonicity, thermal expansion and the electrons' part.", "The k-points can move a metal's low modes far: in our tests a denser mesh raised one by half in one metal, and made a large imaginary one real in another.", "An instability that the Fermi surface causes between the calculated wavevectors could be missed, as could a weak one to a uniform strain.", "The Debye temperature is that of a Debye spectrum with the same mean frequency, and can lie far from the usual one, which rests on the sound waves.", "The dispersion's lines are in the reciprocal axes of the conventional cell, and run from Γ up to the wave that doubles the primitive cell. A point with * is interpolated, which is least sure for the lowest branches, and can make a real mode imaginary.", "Wavevectors q are in the reciprocal axes of the conventional cell."], "structure": {"cell": {"a": 10.132, "b": 5.471, "c": 5.469}, "sites": [["Ni", "8d", 0.1206, 0, 0], ["Si", "8e", 0.25, 0.2435, 0.25], ["Si", "8f", 0, 0.1545, 0.344]], "relaxed_in": "r²SCAN", "starting_structure": "a calculated one from the Alexandria database"}, "values": {"has_imaginary_modes": false, "highest_frequency_cm-1": 416, "optical_frequencies_at_gamma_cm-1": [120, 126, 159, 164, 168, 182, 219, 221, 224, 238, 246, 248, 250, 254, 261, 265, 275, 280, 287, 292, 306, 329, 332, 342, 343, 352, 367, 370, 372, 391, 395, 396, 416], "frequencies_at_zone_boundary_cm-1": {"q = (1, 0, 0)": [88, 98, 106, 110, 162, 162, 166, 187, 197, 206, 217, 226, 228, 242, 249, 250, 254, 255, 271, 274, 290, 290, 293, 297, 306, 330, 338, 355, 366, 368, 370, 371, 381, 392, 394, 409], "q = (0, 0, 1/2)": [110, 110, 115, 115, 168, 168, 173, 173, 200, 200, 220, 220, 227, 227, 260, 260, 262, 262, 279, 279, 298, 298, 320, 320, 328, 328, 343, 343, 354, 354, 366, 366, 375, 375, 407, 407], "q = (1/2, 1/2, 0)": [120, 120, 130, 130, 164, 164, 180, 180, 192, 192, 222, 222, 236, 236, 255, 255, 265, 265, 276, 276, 301, 301, 324, 324, 337, 337, 342, 342, 352, 352, 371, 371, 374, 374, 405, 405], "q = (1/2, 1/2, 1/2)": [126, 126, 134, 134, 145, 145, 166, 166, 196, 196, 234, 234, 234, 234, 266, 266, 270, 270, 303, 303, 312, 312, 327, 327, 340, 340, 343, 343, 345, 345, 366, 366, 373, 373, 414, 414], "q = (1, 0, 1/2)": [127, 127, 143, 143, 162, 162, 178, 178, 211, 211, 218, 218, 226, 226, 254, 254, 264, 264, 298, 298, 301, 301, 322, 322, 334, 334, 344, 344, 359, 359, 361, 361, 382, 382, 404, 404]}, "dispersion_cm-1": {"(ζ, 0, 0)": {"ζ = 0": [0, 0, 0, 120, 126, 159, 164, 168, 182, 219, 221, 224, 238, 246, 248, 250, 254, 261, 265, 275, 280, 287, 292, 306, 329, 332, 342, 343, 352, 367, 370, 372, 391, 395, 396, 416], "ζ = 1/2*": [57, 60, 116, 122, 122, 161, 163, 166, 196, 199, 223, 230, 234, 247, 249, 251, 255, 262, 269, 273, 280, 280, 289, 315, 317, 320, 347, 348, 364, 364, 366, 372, 387, 393, 403, 406], "ζ = 1": [88, 98, 106, 110, 162, 162, 166, 187, 197, 206, 217, 226, 228, 242, 249, 250, 254, 255, 271, 274, 290, 290, 293, 297, 306, 330, 338, 355, 366, 368, 370, 371, 381, 392, 394, 409]}, "(0, ζ, 0)": {"ζ = 0": [0, 0, 0, 120, 126, 159, 164, 168, 182, 219, 221, 224, 238, 246, 248, 250, 254, 261, 265, 275, 280, 287, 292, 306, 329, 332, 342, 343, 352, 367, 370, 372, 391, 395, 396, 416], "ζ = 1/2*": [103, 117, 131, 140, 160, 173, 176, 177, 201, 206, 212, 214, 230, 238, 243, 263, 266, 270, 275, 285, 299, 301, 324, 326, 333, 341, 343, 343, 350, 355, 360, 370, 378, 378, 400, 409], "ζ = 1": [88, 98, 106, 110, 162, 162, 166, 187, 197, 206, 217, 226, 228, 242, 249, 250, 254, 255, 271, 274, 290, 290, 293, 297, 306, 330, 338, 355, 366, 368, 370, 371, 381, 392, 394, 409]}, "(0, 0, ζ)": {"ζ = 0": [0, 0, 0, 120, 126, 159, 164, 168, 182, 219, 221, 224, 238, 246, 248, 250, 254, 261, 265, 275, 280, 287, 292, 306, 329, 332, 342, 343, 352, 367, 370, 372, 391, 395, 396, 416], "ζ = 1/4*": [61, 64, 109, 138, 145, 147, 155, 180, 180, 217, 219, 220, 237, 241, 254, 254, 260, 263, 273, 275, 291, 293, 305, 305, 328, 338, 339, 346, 347, 362, 364, 371, 385, 390, 401, 412], "ζ = 1/2": [110, 110, 115, 115, 168, 168, 173, 173, 200, 200, 220, 220, 227, 227, 260, 260, 262, 262, 279, 279, 298, 298, 320, 320, 328, 328, 343, 343, 354, 354, 366, 366, 375, 375, 407, 407]}}, "density_of_states": {"bin_width_cm-1": 25, "percent_of_modes": [0, 0, 1, 1, 4, 7, 7, 6, 6, 8, 12, 8, 8, 11, 13, 5, 5]}, "mean_frequency_cm-1": 268, "mean_frequency_by_element_cm-1": {"Ni": 215, "Si": 295}, "debye_temperature_of_the_mean_frequency_K": 514, "widest_gap_cm-1": 0, "zero_point_energy_meV_per_atom": 49.8, "vibrational_free_energy_meV_per_atom": {"50 K": 50, "100 K": 49, "200 K": 39, "298 K": 20, "600 K": -76, "1000 K": -262}, "vibrational_entropy_J_per_K_mol_atoms": {"50 K": 0.7, "100 K": 4.4, "200 K": 14.0, "298 K": 22.0, "600 K": 38.1, "1000 K": 50.6}, "isochoric_heat_capacity_J_per_K_mol_atoms": {"50 K": 2.3, "100 K": 9.2, "200 K": 18.3, "298 K": 21.5, "600 K": 24.0, "1000 K": 24.6}, "isochoric_specific_heat_at_298_K_J_per_g_K": 0.562, "mean_on_site_force_constant_N_per_m": {"Ni": 183, "Si": 154}, "rms_displacement_along_one_axis_at_298_K_Å": {"Ni": 0.068, "Si": 0.071}, "rms_displacement_along_one_axis_at_0_K_Å": {"Ni": 0.04, "Si": 0.048}, "rms_displacement_by_axis_at_298_K_Å": {"Ni": {"a": 0.062, "b": 0.071, "c": 0.071}, "Si": {"a": 0.072, "b": 0.071, "c": 0.07}}}, "measured": ["Measured on NiSi2 (Fm-3m): standard entropy 65.3 J/(mol K) (298 K)."], "ground_state": {"method": "r²SCAN", "program": "dft", "energy_above_hull_meV_per_atom": 76, "magnetic_order": "none"}, "notes_on_the_results": {"notes": ["The zone's boundary is listed only where a wave doubles the cell. The softest mode there has 58% of its kinetic energy on Ni and 42% on Si, and moves the atoms mostly along b.", "The spectrum has no gap wider than 6 cm⁻¹.", "The remaining notes are on the crystal's structure and ground state.", "The crystal lies 76 meV per atom above another structure of this formula, a measured one (COD 1537763) in space group Fm-3m."]}, "run_times": {"this_property": ["r²SCAN single point, 49 runs: from 11 s (12 atoms, 720 k-points) to 99 s (24 atoms, 360 k-points) on 16 vCPUs, summing to 40 min.", "phonopy, phonon spectrum and thermal properties from given force constants (12 atoms): 2 s on 4 vCPUs (AMD EPYC).", "phonopy, phonon density of states from given force constants (12 atoms): 2 s on 4 vCPUs (AMD EPYC).", "phonopy, phonon dispersion from given force constants (12 atoms): 2 s on 4 vCPUs (AMD EPYC).", "Together these used 11 vCPU-hours."]}}